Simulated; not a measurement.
{"formula": "Mg3MnTa2N6", "space_group": "C2/m", "property": "electric field gradients and quadrupole couplings", "method": {"name": "r²SCAN", "program": "dft", "known_error": "In our tests on 74 crystals, none a known magnet or with a U, 83 quadrupole couplings lay typically 10% from the measured ones, but small ones can be far off, and in four salts with nearly degenerate d orbitals Fe's Mössbauer splittings were mostly 1.6 to 3 times too large."}, "notes": ["The gradients are for atoms at rest. Vzz is the tensor's principal value of largest size. A coupling is the size of eQVzz/h, for the isotope's tabulated quadrupole moment Q (Stone, IAEA, INDC(NDS)-0833, 2021). A site's number counts its element's sites in the structure's order.", "Spin–orbit coupling is left out, which can move the gradients at and beside Ta. In our tests it moved some heavy elements' by next to nothing, and Bi's in Bi₂Se₃ by over half.", "The gradients are those of the magnetic state, whose order, uneven filling of the orbitals or slight distortion can give a site a gradient or an asymmetry that the structure's symmetry forbids. Where it makes a site's atoms differ, the largest is given. An NQR line leaves out the hyperfine field of that order, which would split it.", "The remaining notes are on the crystal's structure and ground state.", "r²SCAN can give a metal moments that are too large, or that the real one lacks, and can choose the wrong order."], "caution": "Some of these results are doubtful; see the notes after them.", "structure": {"cell": {"a": 13.575, "b": 3.082, "c": 6.204, "beta": 103.25}, "sites": [["Mg", "2a", 0, 0, 0], ["Mg", "4i", 0.3367, 0, 0.6673], ["Mn", "2c", 0, 0, 0.5], ["Ta", "4i", 0.3432, 0, 0.1752], ["N", "4i", 0.1709, 0, 0.6029], ["N", "4i", 0.1695, 0, 0.0685], ["N", "4i", 0.5078, 0, 0.7578]], "relaxed_in": "r²SCAN", "starting_structure": "a calculated one from the Alexandria database"}, "values": {"sites": {"Mg1": {"Vzz_1e21_V_per_m2": 0.82, "asymmetry": 0.19, "isotope": "25Mg", "quadrupole_coupling_size_MHz": 3.94, "highest_NQR_line_MHz": 1.17}, "Mg2": {"Vzz_1e21_V_per_m2": -0.54, "asymmetry": 0.28, "isotope": "25Mg", "quadrupole_coupling_size_MHz": 2.61, "highest_NQR_line_MHz": 0.771}, "Mn": {"Vzz_1e21_V_per_m2": 2.72, "asymmetry": 0.83, "Vzz_axis": "at 68° to its shortest bond (to N)", "isotope": "55Mn", "quadrupole_coupling_size_MHz": 21.7, "highest_NQR_line_MHz": 5.91}, "Ta": {"Vzz_1e21_V_per_m2": 4.6, "asymmetry": 0.57, "isotope": "181Ta", "quadrupole_coupling_size_MHz": 353, "highest_NQR_line_MHz": 73.0}, "N1": {"Vzz_1e21_V_per_m2": 0.87, "asymmetry": 0.94, "isotope": "14N", "quadrupole_coupling_size_MHz": 0.432, "highest_NQR_line_MHz": 0.426}, "N2": {"Vzz_1e21_V_per_m2": -0.61, "asymmetry": 0.79, "isotope": "14N", "quadrupole_coupling_size_MHz": 0.299, "highest_NQR_line_MHz": 0.284}, "N3": {"Vzz_1e21_V_per_m2": -2.07, "asymmetry": 0.39, "isotope": "14N", "quadrupole_coupling_size_MHz": 1.02, "highest_NQR_line_MHz": 0.868}}}, "ground_state": {"method": "r²SCAN", "program": "dft", "energy_above_hull_meV_per_atom": 45, "magnetic_order": "antiferromagnetic"}, "notes_on_the_results": {"notes": ["By Löwdin's projections, Mn's d orbitals hold 5.37 electrons, and dxy + dx²−y² − (dxz + dyz)/2 − dz² is +0.05, with z along the axis of Vzz. These counts move charge from anions to cations, so they compare only between sites with like neighbours, and to about 0.03 electron. A positive imbalance makes Vzz more positive, but uneven p orbitals, which aren't counted, often outweigh it.", "At Mg1, Mg2, Ta, N1, N2 and N3, a coarser mesh of k-points may change the gradient by up to a quarter, or by 0.04 × 10²¹ V/m² where it is small.", "Where the asymmetry is near 1, Vzz's sign and axis say little.", "The remaining notes are on the crystal's structure and ground state.", "In its magnetic order, a distortion shifts atoms by up to 0.03 Å, which is averaged out in the structure that is given.", "The ground state's bands, in r²SCAN, touch or overlap only slightly, and that functional can close a real gap."]}, "run_times": {"this_property": ["r²SCAN single point with electric field gradients, 2 runs (24 atoms, spin-polarised): 1.8 min (378 k-points) and 3.2 min (792 k-points) on 16 vCPUs (AMD EPYC).", "r²SCAN single point (24 atoms, 378 k-points, spin-polarised): 2.4 min on 16 vCPUs (AMD EPYC).", "Together these used 2.0 vCPU-hours."]}}